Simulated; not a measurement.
{"formula": "Sr2PAt", "space_group": "R-3m", "property": "relaxed structure and formation energy", "method": {"name": "r²SCAN+rVV10", "program": "our DFT code", "known_error": "On compounds with a large volume per atom in our tests, it missed measured formation enthalpies by 0.06 eV per atom and volumes by 1.7% on average."}, "notes": ["A learned potential took the relaxation's first steps, and DFT finished it. No distortion of lower symmetry was looked for, except any that an order of spins or orbitals brings, so the crystal may be unstable against one.", "The values with spin–orbit coupling rest on a further run, with no atom moved. All the others leave it out. In our tests on six compounds, our DFT code and VASP differed by 0.01 eV per atom on average in the coupling's effect on the formation energy.", "The hull is built from a list of measured and predicted phases of these elements, in the same method. Most of those were relaxed by a learned potential and then loosely by DFT, which in a few left the potential's cell as it was.", "Our list of phases has no other structure of this formula, so none was compared.", "Nearly all the compounds of At from which the hull is built are copies of like elements' compounds, so a missing competing phase is likelier than usual.", "Spin–orbit coupling, left out unless a result names it, is strong in At. In our r²SCAN tests it raised four astatides' formation energies by 0.2 eV per At atom, lowered KAtF₄'s by as much, and narrowed the astatides' gaps by up to 0.9 eV.", "Astatine has no stable isotope, so this crystal is radioactive.", "The gap in r²SCAN+rVV10 is typically 20 to 30% too narrow, by our tests.", "With spin–orbit coupling a gap in r²SCAN+rVV10 is usually too narrow, so it needn't be nearer the real one than the gap without."], "values": {"formation_energy_eV_per_atom": -1.576, "energy_above_hull_meV_per_atom": 0, "band_gap_eV": 1.94, "gap_is_direct": false, "least_direct_gap_eV": 2.02, "density_g_per_cm3": 4.89, "volume_Å3_per_atom": 35.31, "magnetic_order": "none", "formation_energy_with_spin_orbit_eV_per_atom": -1.517, "band_gap_with_spin_orbit_eV": 1.83, "least_direct_gap_with_spin_orbit_eV": 2.02, "dimensions_of_bonding": 3, "is_polar": false, "nearest_neighbours_Å": {"Sr–P": 3.02, "Sr–At": 3.59}, "neighbours": {"Sr": "3 P at 3.02 Å and 3 At at 3.59 Å [SrP₃At₃ octahedron, angles 78 to 97°]", "P": "6 Sr at 3.02 Å", "At": "6 Sr at 3.59 Å"}, "shortest_distances_of_other_pairs_Å": {"Sr–Sr": 4.0}, "lowest_mixture_of_other_formulas": [{"formula": "Sr3PAt3", "space_group": "I4_132", "share_of_atoms": 0.583, "formation_energy_eV_per_atom": -1.639, "structure_is_by_analogy": true}, {"formula": "Sr3P2", "space_group": "I-42d", "share_of_atoms": 0.417, "formation_energy_eV_per_atom": -1.271, "structure_is_from": "the Materials Project"}], "energy_above_that_mixture_meV_per_atom": -90}, "structure": {"cell": {"a": 4.533, "c": 23.808}, "sites": [["Sr", "6c", 0, 0, 0.2699], ["P", "3a", 0, 0, 0], ["At", "3b", 0, 0, 0.5]], "relaxed_in": "r²SCAN+rVV10", "before_relaxation": {"source": "a guess, made by putting other elements into another crystal's structure, with its cell estimated from like compounds, by learned potentials and a fit to DFT's volumes", "space_group": "R-3m", "cell": {"a": 4.557, "c": 23.963}, "sites": [["Sr", "6c", 0, 0, 0.2716], ["P", "3a", 0, 0, 0], ["At", "3b", 0, 0, 0.5]]}}, "notes_on_the_results": {"notes": ["Through its 3 P, Sr shares edges with 3 Sr, and corners with 9 Sr (Sr–P–Sr 97 to 180°). That count leaves out At.", "The formation energy is relative to fcc Sr (ferromagnetic in r²SCAN+rVV10, unlike the real metal; the moments lower that metal by about 8 meV per Sr atom), black P (measured enthalpies usually start from red P or else from white P, which lies higher) and solid At₂ (a calculated form, as the solid has never been made).", "The relaxed crystal is itself among the listed phases, one built by analogy with a form of Ca₂PI.", "No moments survive from a start with parallel spins.", "The band gap is indirect, from Γ to the zone-boundary point k = (0, 0.5, 1). The least direct gap lies at the zone-boundary point k = (0, 0.5, 1). Here k is in the reciprocal axes of the conventional cell."]}, "run_times": {"relaxation_and_ground_state": ["The learned potential PET-MAD, first guess at the structure, which DFT may not use (4 atoms): 12 s on 4 vCPUs (AMD EPYC).", "Our DFT code, r²SCAN+rVV10 single point, 2 runs (4 atoms): 14 s (49 k-points) and 24 s (64 k-points, spin-polarised) on 4 vCPUs (Intel Xeon).", "Our DFT code, r²SCAN+rVV10 relaxation, 2 runs (4 atoms): 42 s (256 k-points, 2 steps) and 2.4 min (64 k-points, 14 steps) on 4 vCPUs (Intel Xeon).", "Our DFT code, r²SCAN+rVV10 single point with band energies, 2 runs (4 atoms, 64 k-points): 16 s (bands at 8 k-points) and 21 s (bands at 50 k-points) on 4 vCPUs (Intel Xeon).", "Our DFT code, r²SCAN+rVV10+SOC single point with band energies (4 atoms, 49 k-points, bands at 9 k-points): 48 s on 4 vCPUs (Intel Xeon).", "Our DFT code, r²SCAN+rVV10+SOC single point with band energies (4 atoms, 49 k-points, with a search for the band edges over many further k-points): 29 s on 16 vCPUs (Intel Xeon).", "Together these used 29 vCPU-minutes."]}}